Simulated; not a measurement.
{"step": "CH3OH* → CH3* + OH*", "face": "Ir(211)", "about": "Part of a network of reactions for the thermal atomic layer deposition of Ir on itself. The slab was cut from the crystal at rev-vdW-DF2's lattice (a = 3.859 Å), and is 8.5 Å thick, with its lowest 50% of atoms held. It has (111) terraces three atoms wide, between (100) steps. In rev-vdW-DF2's tests of this slab with Cl, CO and an adatom, a finer k-mesh than the energies' moved an energy of adsorption by up to 0.008 eV (0.4%), a wider cell (where the site was the same) by 0.009 eV (0.5%), and more held layers by 0.02 eV (1.2%), where the percentages are of those energies' mean size.", "method": "Plane-wave PAW DFT in our DFT code. rev-vdW-DF2 made the structures and vibrations, from starts that learned potentials proposed, and r²SCAN+rVV10, optB88-vdW and RPBE are single points on those structures. optB88-vdW is close kin to rev-vdW-DF2, so their agreement shows little, and RPBE has no dispersion, so it binds large fragments too weakly. A star marks what is adsorbed. Each fragment is alone in its cell on a clean face, where a film that grows is crowded and rough. Energies are electronic, with no zero-point energy unless they say so. The slab is Ir72, with its lowest 36 atoms held, in a cell of 1.09 nm² by 25 Å, with a dipole correction. Its k-mesh is 2×2 shifted for structures and 3×3 shifted for energies, which are extrapolated from a Gaussian smearing of 0.2 eV. Each energy had a search for lower electronic states. rev-vdW-DF2's also tested for a magnet, and the other methods have spin only where it found one. Wavenumbers are with the slab held still, so by the reduced mass the stretch of a bond to one of its atoms is too low, by up to about half where that atom is much the lighter. Reactants and products are each at their lowest found, and apart, from runs that aren't among those timed here. Free molecules and solids were relaxed in rev-vdW-DF2 too, in cells and meshes of their own, and each method has one cutoff for them and the slab. Atoms count as bonded within 1.22 times the sum of their covalent radii plus 0.1 Å, and hollows of different stacking aren't told apart.", "search": "The learned potential PET-MAD began 18 scans and 40 guesses with the bonds half made, and refined the lowest, which it also tried at 24 other places. Another learned potential climbed from 32 copies of the lowest tops. DFT tried 4 of the lowest paths, and a lower one may exist. Moves between sites and conformers are taken to be faster than the step. One calculator jumped between all these structures, which is the likely cause of any warning on its trajectory's energy.", "known_errors": ["Against 15 barriers of small molecules on Ru, Rh, Ir and NiAl, derived from measurements (three are those of functionals that match molecular beams, one of them RPBE), the mean absolute error was 0.41 eV (46% of the mean size) in rev-vdW-DF2, 0.50 (55%) in r²SCAN+rVV10, 0.35 (39%) in optB88-vdW and 0.16 (18%) in RPBE. On average rev-vdW-DF2 put the 7 from the gas 0.56 eV (77%) too low, the 5 splittings on the surface 0.29 eV (31%) too low and the 3 recombinations 0.28 eV (22%) too high. In rev-vdW-DF2, 29 differences between them of over 0.2 eV (0.87 on average) were 58% off, and 86% had the right sign. So rev-vdW-DF2 missed our pass mark (0.2 eV and 25%, with differences under 50% off and 85% right in sign). RPBE met it. Trends between faces are barely tested. No measured case had a halogen, a precursor or a large ligand, or was on Mo or a silicide.", "A random 162 steps were searched again on PET-MAD alone, about three times as hard and from another seed. In rev-vdW-DF2 its top was over 0.1 eV lower (about 14% of a typical barrier) in 24, and that much higher in 11. Only 10 of the lower ones were converged saddles that lead to the products, and those were at most 0.5 eV lower.", "As a test of the program alone, VASP made r²SCAN+rVV10 single points on the same structures for 1099 steps of smaller fragments without spin. Its barriers differed from our DFT code's by a mean 0.004 eV (0.6% of their mean size), and by at most 0.03."], "outcome": "The top is a saddle that was converged on DFT's forces, with a negative curvature along its mode. DFT relaxations from its two sides gave the structures before and after it. Those could stop at 0.05 eV/Å, so either may be a shelf and no true minimum.", "top_above_the_reactants_eV": {"rev-vdW-DF2": 1.47, "r²SCAN+rVV10": 1.6, "optB88-vdW": 1.44, "RPBE": 1.6, "range": "0.16 eV, 10% of their mean size (0.16 eV without RPBE)"}, "top_above_the_free_molecule_eV": {"rev-vdW-DF2": 0.55, "r²SCAN+rVV10": 0.49, "optB88-vdW": 0.51, "RPBE": 1.33, "range": "0.84 eV, 117% of their mean size (0.06 eV without RPBE)", "signs": "agree"}, "reaction_energy_eV": {"rev-vdW-DF2": -1.19, "r²SCAN+rVV10": -1.38, "optB88-vdW": -1.12, "RPBE": -1.12, "range": "0.26 eV, 22% of their mean size (0.26 eV without RPBE)", "signs": "agree"}, "rates": {"about": "By transition-state theory, at kT/h over the highest in free energy of the top and the two sides, with no tunnelling, diffusion or count of equivalent paths. Where two fragments meet, a constant is per site, and is to be multiplied by both coverages. The adsorbate's atoms vibrate harmonically on a rigid slab, with imaginary modes and those under 50 cm⁻¹ raised to that, which understates the entropy of what is loosely bound.", "°C": [200, 300, 400], "forward": {"rev-vdW-DF2_zero_point_change_to_the_top_eV": -0.13, "rev-vdW-DF2_prefactor_over_the_top_at_300_°C_per_s": "2.2e+12", "log10_rate_constant_per_s": {"rev-vdW-DF2": [-2.1, 0.5, 2.3], "r²SCAN+rVV10": [-3.5, -0.6, 1.4], "optB88-vdW": [-1.7, 0.8, 2.6], "RPBE": [-3.4, -0.6, 1.4], "range": [1.8, 1.4, 1.2], "range_without_RPBE": [1.8, 1.4, 1.2]}}, "backward": {"rev-vdW-DF2_zero_point_change_to_the_top_eV": 0.01, "rev-vdW-DF2_prefactor_over_the_top_at_300_°C_per_s": "1.6e+13", "log10_rate_constant_per_s": {"rev-vdW-DF2": [-15.3, -10.3, -6.7], "r²SCAN+rVV10": [-18.7, -13.1, -9.1], "optB88-vdW": [-14.2, -9.3, -5.9], "RPBE": [-15.9, -10.8, -7.2], "range": [4.5, 3.8, 3.2], "range_without_RPBE": [4.5, 3.8, 3.2]}}, "from_the_gas": {"about": "Of an ideal gas that is trapped at every collision, and then either leaves or takes this step, on 15 sites a nm².", "collisions_per_site_and_s_at_10_Pa": [14000.0, 13000.0, 12000.0], "log10_chance_per_collision": {"rev-vdW-DF2": [-9.1, -8.0, -7.2], "r²SCAN+rVV10": [-8.4, -7.5, -6.7], "optB88-vdW": [-8.6, -7.6, -6.9], "RPBE": [-17.4, -14.8, -13.0], "range": [9.0, 7.3, 6.3], "range_without_RPBE": [0.7, 0.5, 0.5]}}}, "in_rev-vdW-DF2": {"apart": {"CH3OH*": "O to 1 Ir", "CH3*": "C to 2 Ir; H to 1 Ir", "OH*": "O to 2 Ir"}, "along_the_path": {"before": {"eV_against_the_top_on_the_structures_mesh": -1.47, "parting_C1–O5_Å": 1.46, "bonded": "O to 1 Ir"}, "top": {"eV_against_the_top_on_the_structures_mesh": 0.0, "parting_C1–O5_Å": 2.13, "bonded": "O to 1 Ir"}, "after": {"eV_against_the_top_on_the_structures_mesh": -1.62, "parting_C1–O5_Å": 3.57, "bonded": "C to 1 Ir; O to 1 Ir"}}, "at_the_top": {"bonds_to_the_slab_Å": {"O5–Ir(s)": [2.03]}, "own_bonds_Å": {"C1–H2": 1.08, "C1–H3": 1.08, "C1–H4": 1.09, "O5–H6": 0.98}, "bader_charge_e": -0.12, "bader_charges_e": {"C1": -0.02, "H2": 0.09, "H3": 0.11, "H4": 0.07, "O5": -0.91, "H6": 0.55}, "work_function_eV": {"clean": 5.53, "with_it": 5.09}, "d_band_centre_of_the_bonded_atoms_when_clean_eV": -1.9, "largest_move_of_a_slab_atom_Å": 0.09, "wavenumbers_cm-1": "517i 97 119 146 201 229 413 521 674 783 839 916 1315 1359 2976 3156 3203 3581", "structure_Å": "C1 0.00 0.00 1.68; H2 -0.63 0.76 1.24; H3 0.32 -0.88 1.14; H4 0.45 0.20 2.66; O5 -1.82 -1.09 1.88; H6 -2.42 -0.39 2.20; Ir(s) -2.52 -1.73 0.08"}}, "notes": ["No barrier was sought between the gas and its adsorbed state."], "run_times": ["a search for a fragment's poses with the learned potential PET-MAD (78 atoms): 302 s on 16 vCPUs (Intel Xeon).", "a search for a step's saddles with the learned potential PET-MAD (78 atoms): 2,124 s on 16 vCPUs (AMD EPYC).", "rev-vdW-DF2 search for a saddle and its ends in our DFT code, with the learned potential PET-MAD choosing the steps, 2 runs (78 atoms): 519 to 860 s each on 16 vCPUs (AMD EPYC, Intel Xeon).", "rev-vdW-DF2 relaxation of a slab in our DFT code (72 atoms): 37 s on 16 vCPUs (AMD EPYC).", "rev-vdW-DF2 single point on a slab in our DFT code, with a search for lower electronic states, 3 runs (72 to 78 atoms): 23 to 343 s each on 16 vCPUs (AMD EPYC).", "r²SCAN+rVV10 single point on a slab in our DFT code, with a search for lower electronic states, 2 runs (72 to 78 atoms): 120 to 164 s each on 16 vCPUs (AMD EPYC).", "optB88-vdW single point on a slab in our DFT code, with a search for lower electronic states, 2 runs (72 to 78 atoms): 48 to 306 s each on 16 vCPUs (AMD EPYC, Intel Xeon).", "RPBE single point on a slab in our DFT code, with a search for lower electronic states, 2 runs (72 to 78 atoms): 37 to 175 s each on 16 vCPUs (AMD EPYC, Intel Xeon).", "searches for saddles and their ends with a learned potential, and not DFT (78 atoms): 24 s on one shared H100.", "rev-vdW-DF2 force constants of an adsorbate by finite differences in our DFT code (78 atoms): 1,243 s on 16 vCPUs (Intel Xeon)."]}